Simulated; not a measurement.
{"formula": "MnAuTe4", "space_group": "C2/m", "property": "Bader charges", "method": {"name": "r²SCAN+rVV10, with Bader's analysis of the density", "program": "our DFT code", "known_error": "In our tests on over 100 crystals, our DFT code's and VASP's mean charges of an element differed by 0.01 e in the median, and by about 0.3 e at most, in perchlorates, where our DFT code's match a calculation with all the electrons."}, "notes": ["Sites are numbered by element in the order of the structure's list, and are given only where an element's atoms differ by 0.05 e or more.", "A Bader charge is not an oxidation state: in a salt it's usually smaller, and in an alloy it also counts how the atoms share the space.", "Our own script averages the atoms' charges, and gives any maximum of the density on a bond between two like atoms of a non-metal or metalloid to those atoms.", "Electrons between the atoms, as in an electride, count as an atom's unless the density has a maximum there.", "The values leave out spin–orbit coupling.", "The remaining notes are on the crystal's structure and ground state.", "r²SCAN+rVV10 can give a metal moments that are too large, or that the real one lacks, and can choose the wrong order."], "caution": "The crystal's structure or ground state is in some doubt; see the notes after the results.", "values": {"mean_charges_e": {"Mn": 0.88, "Au": -0.27, "Te": -0.15}, "charges_of_unlike_sites_e": {"Te1": -0.05, "Te2": -0.26}, "mean_basin_volumes_Å3": {"Mn": 13.0, "Au": 23.1, "Te": 31.0}}, "structure": {"cell": {"a": 13.257, "b": 4.032, "c": 7.208, "beta": 123.71}, "sites": [["Mn", "2a", 0, 0, 0], ["Au", "2d", 0, 0.5, 0.5], ["Te", "4i", 0.1537, 0, 0.8475], ["Te", "4i", 0.3775, 0, 0.6944]], "relaxed_in": "r²SCAN+rVV10", "starting_structure": "a calculated one from the Alexandria database"}, "ground_state": {"method": "r²SCAN+rVV10", "program": "our DFT code", "energy_above_hull_meV_per_atom": 31, "magnetic_order": "ferromagnetic", "kind_of_order_is_decided_in_this_method": false}, "notes_on_the_results": {"notes": ["The remaining notes are on the crystal's structure and ground state.", "Another structure of this formula, one built by analogy with a form of AuCrTe₄, in space group P2/m, lies 18 meV per atom below the crystal.", "The magnetic order is undecided, since the lowest states are too close to rank with confidence."]}, "run_times": {"this_property": ["Our DFT code, r²SCAN+rVV10 single point with Bader charges (6 atoms, 576 k-points, spin-polarised): 35 s on 16 vCPUs (AMD EPYC)."]}}